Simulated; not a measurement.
{"formula": "Sr3Ag4Ga2", "space_group": "C2/m", "property": "relaxed structure and formation energy", "method": {"name": "r²SCAN", "program": "dft", "known_error": "On alloys and other crystals with few anions or none in our tests, it missed measured formation enthalpies by 0.05 eV per atom and volumes by 1.5% on average. Its competing phases and elements may have used any of our builds. Put on one zero, their energies agreed within 0.13 meV per atom in nine of ten, but about one magnetic run in fifty ended in another state."}, "notes": ["A learned potential took the relaxation's first steps, and DFT finished it. No distortion of lower symmetry was looked for, except any that an order of spins or orbitals brings, so the crystal may be unstable against one.", "The hull is built from a list of measured and predicted phases of these elements, in the same method. Most of those were relaxed by a learned potential and then loosely by DFT, which in a few left the potential's cell as it was.", "In our tests the cohesive energies of 22 transition metals missed by 0.4 eV per atom on average, and a compound carries its elements' errors in proportion.", "The states at the Fermi level are averaged over about 0.1 eV.", "A label such as Sr1 counts that element's sites, in the structure's order.", "The formation energy is relative to fcc Sr (ferromagnetic in r²SCAN, unlike the real metal; the moments lower that metal by about 8 meV per Sr atom), fcc Ag and α-Ga.", "Our list of phases has no other structure of this formula, so none was compared."], "values": {"formation_energy_eV_per_atom": -0.329, "energy_above_hull_meV_per_atom": 63, "cohesive_energy_eV_per_atom": 2.83, "band_gap_eV": 0.0, "states_at_fermi_level_per_eV_per_atom": 0.56, "unenhanced_sommerfeld_coefficient_mJ_per_K2_per_mol_of_atoms": 1.31, "density_g_per_cm3": 6.0, "volume_Å3_per_atom": 25.63, "magnetic_order": "none", "dimensions_of_bonding": 3, "is_polar": false, "nearest_neighbours_Å": {"Ag–Ga": 2.66, "Sr–Ag": 3.25}, "neighbours": {"Sr1": "8 Ag (4 at 3.37, 2 at 3.41 and 2 at 3.62 Å) and 4 Ga at 3.77 Å", "Sr2": "8 Ag at 3.25 to 3.52 Å, 4 Ga (1 at 3.30, 2 at 3.35 and 1 at 3.37 Å) and 1 Sr at 3.78 Å", "Ag1": "3 Ga (2 at 2.66 and 1 at 2.86 Å), 1 Ag at 3.18 Å and 6 Sr at 3.33 to 3.62 Å", "Ag2": "1 Ga at 2.68 Å, 2 Ag at 2.88 Å and 6 Sr at 3.25 to 3.41 Å", "Ga": "4 Ag (2 at 2.66, 1 at 2.68 and 1 at 2.86 Å) and 6 Sr at 3.30 to 3.77 Å"}, "shortest_distances_of_other_pairs_Å": {"Ga–Ga": 3.91}, "lowest_mixture_of_other_formulas": [{"formula": "SrAg2", "space_group": "Imma", "share_of_atoms": 0.667, "formation_energy_eV_per_atom": -0.287, "structure_is_from": "the Materials Project"}, {"formula": "SrGa2", "space_group": "P6/mmm", "share_of_atoms": 0.333, "formation_energy_eV_per_atom": -0.602, "structure_is_from": "the Materials Project"}], "energy_above_that_mixture_meV_per_atom": 63}, "structure": {"cell": {"a": 11.321, "b": 4.749, "c": 9.12, "beta": 109.78}, "sites": [["Sr", "2a", 0, 0, 0], ["Sr", "4i", 0.3624, 0, 0.3112], ["Ag", "4i", 0.1058, 0, 0.4217], ["Ag", "4i", 0.2769, 0, 0.9277], ["Ga", "4i", 0.3411, 0, 0.671]], "relaxed_in": "r²SCAN", "before_relaxation": {"source": "a calculated one from the Alexandria database", "space_group": "C2/m", "cell": {"a": 11.342, "b": 4.84, "c": 9.14, "beta": 109.83}, "sites": [["Sr", "2a", 0, 0, 0], ["Sr", "4i", 0.3602, 0, 0.3124], ["Ag", "4i", 0.1009, 0, 0.4189], ["Ag", "4i", 0.2773, 0, 0.928], ["Ga", "4i", 0.3432, 0, 0.6719]]}}, "notes_on_the_results": {"notes": ["No lower state came from starting with parallel spins."]}, "run_times": {"relaxation_and_ground_state": ["The learned potential PET-MAD, first guess at the structure, which DFT may not use (9 atoms): 10 s on 4 vCPUs (AMD EPYC).", "r²SCAN single point, 2 runs (9 atoms): 12 s (180 k-points, light settings) and 15 s (48 k-points, spin-polarised) on 4 vCPUs (AMD EPYC).", "r²SCAN single point, 3 runs (9 atoms): from 10 s to 11 s (both of those: 180 k-points, spin-polarised, light settings) on 16 vCPUs (AMD EPYC), summing to 32 s.", "r²SCAN relaxation (9 atoms, 192 k-points, 6 steps): 15 s on 16 vCPUs (AMD EPYC).", "r²SCAN single point with band energies (9 atoms, 240 k-points, bands at 282 k-points): 22 s on 16 vCPUs (AMD EPYC).", "Together these used 21 vCPU-minutes."]}}